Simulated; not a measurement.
{"formula": "Y12Co6In", "space_group": "Im-3", "property": "plasma frequency and Fermi velocity", "method": {"name": "r²SCAN", "program": "The DFT code and BoltzTraP2 26.3.1", "known_error": "In our tests on 28 metals, its plasma frequencies missed the measured ones by 13% in the median and were mostly too high, most of all in the magnets Fe and FeSn, at 1.7 and 2.6 times the measured."}, "notes": ["BoltzTraP2 interpolated the bands from 213 irreducible k-points. The sums over the Fermi surface are at 300 K, without spin–orbit coupling. The plasma frequency is Drude's, unscreened. All electrons are taken to have one mean free path λ, which isn't calculated. Correlations that make electrons heavier are left out.", "These are the figures of the magnetic order that is given, and can change much with that order.", "The remaining notes are on the crystal's structure and ground state.", "r²SCAN puts the magnetic metals Cr, Fe and Co too low in energy beside many of their compounds, so one that has been made can seem unstable, most of all where that element is among its competing phases.", "r²SCAN can give a metal moments that are too large, or that the real one lacks, and can choose the wrong order."], "structure": {"cell": {"a": 9.744}, "sites": [["Y", "24g", 0, 0.191, 0.302], ["Co", "12e", 0.1112, 0, 0.5], ["In", "2a", 0, 0, 0]], "relaxed_in": "r²SCAN", "starting_structure": "a calculated one from the Alexandria database"}, "values": {"plasma_frequency_eV": 1.23, "rms_fermi_velocity_1e5_m_per_s": 1.41, "resistivity_times_mean_free_path_1e-16_ohm_m2": 50.3, "spin_polarisation_of_current_percent": -29}, "ground_state": {"method": "r²SCAN", "program": "dft", "energy_above_hull_meV_per_atom": 15, "magnetic_order": "ferrimagnetic"}, "notes_on_the_results": {"notes": ["The mean plasma frequency is 0.74 eV for the majority spin and 0.99 eV for the minority spin, which add in squares. In these sums the two spins have 0.18 and 0.54 states per eV and atom, with root-mean-square velocities of 1.70 and 1.30 × 10⁵ m/s. With one relaxation time, the current's spin polarisation is 29%, in favour of the minority spin."]}, "run_times": {"this_property": ["r²SCAN single point with band energies, 7 runs (19 atoms, 6×6×6 k-mesh, spin-polarised): from 23 s (bands at 35 k-points) to 1.9 min (bands at 320 k-points) on 16 vCPUs (AMD EPYC), summing to 7.8 min.", "BoltzTraP2, band interpolation and Boltzmann transport, 4 runs (19 atoms): from 3 s (21 bands, 18 irreducible k-points) to 5 s (22 bands, 213 irreducible k-points) on 4 vCPUs (AMD EPYC), summing to 15 s.", "Together these used 2.1 vCPU-hours."]}}